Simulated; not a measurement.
{"series": "Core levels after a step on several surfaces: Ti(OiPr)₄ dissociates at its bond to OiPr", "what_changes": "the surface", "about": "These values are gathered from the members' own records, and the series may have further members that aren't given here. A pair of members is compared in the methods that have both. The methods disagree on it if two put it in opposite orders, each by more than any stated margin, and it's otherwise too close to tell if one is within that margin. Signs are counted likewise. A percentage is null where the mean size is within the margin. Agreement between methods doesn't show that they're right.", "quantities": [{"quantity": "Ti 2p3/2 binding energy from the clean face's vacuum level, in eV", "methods_and_checks": ["Plane-wave PAW DFT in VASP 6.6.1, as the difference of total energies with and without a core hole, corrected on a surface for the hole's periodic images. Each functional takes the same structure, which r²SCAN+rVV10 in our DFT code relaxed, mostly from a learned potential's proposal. Each element's binding energies are tied to one measured line, so the functionals' agreement on their size shows little, and it's their changes between members that test them. The runs have a frozen core, and on our test molecules r²SCAN's 2p shifts of Al, Si, P and S were on average 6 to 7% larger than all-electron PySCF's, by up to 0.6 eV, and some metals' were off by as large a share or more. A small shift whose initial- and final-state parts nearly cancel can be off by a larger one. A member with unlike atoms of an element gives the sort that its note names. Unless the quantity names an element, that atom can be of another element from one member to the next, as the one that binds comes first. Outside metals each face has its own zero, its vacuum level, so a change of binding energy between faces includes that of their potentials, and spectra wouldn't show it as it stands. Members can differ in their site and coverage, and their own records have the known errors."], "members": [{"member": "bare anatase TiO₂(101)", "note": "2p3/2 of Ti in C9H21O3Ti, bonded to 3 O, and to 2 O of the surface; its sort is unchecked against measurements", "r²SCAN": 463.33, "HSE06": 463.6, "PBEsol": 462.92}, {"member": "bare monoclinic HfO₂(-111)", "note": "2p3/2 of Ti in C9H21O3Ti, bonded to 3 O, and to 2 O of the surface; its own record has a doubt; its sort is unchecked against measurements. Its energy was slow to settle, probably as electrons drifted into a level that the hole pulls down, so every functional's value may include some or all of that transfer.", "HSE06": 463.08, "PBEsol": 462.48}, {"member": "bare wurtzite ZnO(10-10)", "note": "2p3/2 of Ti in C9H21O3Ti, bonded to 3 O, and to 2 O and Zn of the surface; its own record has a doubt; its sort is unchecked against measurements. Its energy was slow to settle, probably as electrons drifted into a level that the hole pulls down, so every functional's value may include some or all of that transfer.", "HSE06": 463.28, "PBEsol": 462.51}]}, {"quantity": "O 1s binding energy from the clean face's vacuum level, in eV", "methods_and_checks": ["Plane-wave PAW DFT in VASP 6.6.1, as the difference of total energies with and without a core hole, corrected on a surface for the hole's periodic images. Each functional takes the same structure, which r²SCAN+rVV10 in our DFT code relaxed, mostly from a learned potential's proposal. Each element's binding energies are tied to one measured line, so the functionals' agreement on their size shows little, and it's their changes between members that test them. The runs have a frozen core, and on our test molecules r²SCAN's 2p shifts of Al, Si, P and S were on average 6 to 7% larger than all-electron PySCF's, by up to 0.6 eV, and some metals' were off by as large a share or more. A small shift whose initial- and final-state parts nearly cancel can be off by a larger one. A member with unlike atoms of an element gives the sort that its note names. Unless the quantity names an element, that atom can be of another element from one member to the next, as the one that binds comes first. Outside metals each face has its own zero, its vacuum level, so a change of binding energy between faces includes that of their potentials, and spectra wouldn't show it as it stands. Members can differ in their site and coverage, and their own records have the known errors."], "members": [{"member": "bare anatase TiO₂(101)", "note": "1s of O in C9H21O3Ti, bonded to C and Ti, and to Ti of the surface; its sort is unchecked against measurements", "r²SCAN": 537.01, "HSE06": 537.08, "PBEsol": 537.06}, {"member": "bare monoclinic HfO₂(-111)", "note": "1s of O in C9H21O3Ti, bonded to C and Ti, and to Hf of the surface; its sort is unchecked against measurements", "r²SCAN": 536.9, "HSE06": 536.93, "PBEsol": 537.0}, {"member": "bare wurtzite ZnO(10-10)", "note": "1s of O in C3H7O, bonded to C, and to 2 Zn of the surface; its sort is unchecked against measurements", "r²SCAN": 535.7, "HSE06": 535.61, "PBEsol": 535.86}], "agreement": {"margin": 0.1, "all methods": {"on_each_member's_sign": {"agree": 3, "disagree": 0}, "on_each_pair's_order": {"agree": 2, "disagree": 0, "too_close_to_tell": 1}}, "HSE06 against r²SCAN": {"on_each_member's_sign": {"agree": 3, "disagree": 0}, "on_each_pair's_order": {"agree": 3, "disagree": 0}, "mean_difference": 0.00333, "mean_absolute_difference_as_percent_of_the_mean_size": 0.0, "mean_absolute_difference_in_changes_between_members_as_percent_of_their_mean_size": 12.2}, "PBEsol against r²SCAN": {"on_each_member's_sign": {"agree": 3, "disagree": 0}, "on_each_pair's_order": {"agree": 2, "disagree": 0, "too_close_to_tell": 1}, "mean_difference": 0.103, "mean_absolute_difference_as_percent_of_the_mean_size": 0.0, "mean_absolute_difference_in_changes_between_members_as_percent_of_their_mean_size": 8.4}}}, {"quantity": "C 1s binding energy from the clean face's vacuum level, in eV", "methods_and_checks": ["Plane-wave PAW DFT in VASP 6.6.1, as the difference of total energies with and without a core hole, corrected on a surface for the hole's periodic images. Each functional takes the same structure, which r²SCAN+rVV10 in our DFT code relaxed, mostly from a learned potential's proposal. Each element's binding energies are tied to one measured line, so the functionals' agreement on their size shows little, and it's their changes between members that test them. The runs have a frozen core, and on our test molecules r²SCAN's 2p shifts of Al, Si, P and S were on average 6 to 7% larger than all-electron PySCF's, by up to 0.6 eV, and some metals' were off by as large a share or more. A small shift whose initial- and final-state parts nearly cancel can be off by a larger one. A member with unlike atoms of an element gives the sort that its note names. Unless the quantity names an element, that atom can be of another element from one member to the next, as the one that binds comes first. Outside metals each face has its own zero, its vacuum level, so a change of binding energy between faces includes that of their potentials, and spectra wouldn't show it as it stands. Members can differ in their site and coverage, and their own records have the known errors."], "members": [{"member": "bare anatase TiO₂(101)", "note": "1s of C in C3H7O, bonded to H, O and 2 C; its sort is unchecked against measurements", "r²SCAN": 291.66, "HSE06": 291.74, "PBEsol": 291.68}, {"member": "bare monoclinic HfO₂(-111)", "note": "1s of C in C9H21O3Ti, bonded to H, O and 2 C; its sort is unchecked against measurements", "r²SCAN": 291.77, "HSE06": 291.85, "PBEsol": 291.77}, {"member": "bare wurtzite ZnO(10-10)", "note": "1s of C in C9H21O3Ti, bonded to H, O and 2 C; the mean of 2 at 291.42 and 1 at 292.41 in r²SCAN; its sort is unchecked against measurements", "r²SCAN": 291.75, "HSE06": 291.83, "PBEsol": 291.7}], "agreement": {"margin": 0.1, "all methods": {"on_each_member's_sign": {"agree": 3, "disagree": 0}, "on_each_pair's_order": {"agree": 0, "disagree": 0, "too_close_to_tell": 3}}, "HSE06 against r²SCAN": {"on_each_member's_sign": {"agree": 3, "disagree": 0}, "on_each_pair's_order": {"agree": 1, "disagree": 0, "too_close_to_tell": 2}, "mean_difference": 0.08, "mean_absolute_difference_as_percent_of_the_mean_size": 0.0, "mean_absolute_difference_in_changes_between_members_as_percent_of_their_mean_size": null}, "PBEsol against r²SCAN": {"on_each_member's_sign": {"agree": 3, "disagree": 0}, "on_each_pair's_order": {"agree": 0, "disagree": 0, "too_close_to_tell": 3}, "mean_difference": -0.01, "mean_absolute_difference_as_percent_of_the_mean_size": 0.0, "mean_absolute_difference_in_changes_between_members_as_percent_of_their_mean_size": null}}}, {"quantity": "shift from the substrate's own line, of a surface atom that the species has changed, in eV", "methods_and_checks": ["Plane-wave PAW DFT in VASP 6.6.1, as the difference of total energies with and without a core hole, corrected on a surface for the hole's periodic images. Each functional takes the same structure, which r²SCAN+rVV10 in our DFT code relaxed, mostly from a learned potential's proposal. Each element's binding energies are tied to one measured line, so the functionals' agreement on their size shows little, and it's their changes between members that test them. The runs have a frozen core, and on our test molecules r²SCAN's 2p shifts of Al, Si, P and S were on average 6 to 7% larger than all-electron PySCF's, by up to 0.6 eV, and some metals' were off by as large a share or more. A small shift whose initial- and final-state parts nearly cancel can be off by a larger one. A member with unlike atoms of an element gives the sort that its note names. Unless the quantity names an element, that atom can be of another element from one member to the next, as the one that binds comes first. Outside metals each face has its own zero, its vacuum level, so a change of binding energy between faces includes that of their potentials, and spectra wouldn't show it as it stands. Members can differ in their site and coverage, and their own records have the known errors."], "members": [{"member": "bare anatase TiO₂(101)", "note": "1s of surface O bonded to 2 Ti, and to Ti of the species; its sort is unchecked against measurements", "r²SCAN": 0.37, "HSE06": 0.39, "PBEsol": 0.33}, {"member": "bare monoclinic HfO₂(-111)", "note": "1s of surface O bonded to 2 Hf, and to Ti of the species; its sort is unchecked against measurements", "r²SCAN": -0.24, "HSE06": -0.22, "PBEsol": -0.27}, {"member": "bare wurtzite ZnO(10-10)", "note": "2p3/2 of surface Zn bonded to 3 O, and to O of the species; its sort is unchecked against measurements", "r²SCAN": 0.18, "HSE06": 0.18, "PBEsol": 0.16}], "agreement": {"margin": 0.1, "all methods": {"on_each_member's_sign": {"agree": 3, "disagree": 0}, "on_each_pair's_order": {"agree": 3, "disagree": 0}}, "HSE06 against r²SCAN": {"on_each_member's_sign": {"agree": 3, "disagree": 0}, "on_each_pair's_order": {"agree": 3, "disagree": 0}, "mean_difference": 0.0133, "mean_absolute_difference_as_percent_of_the_mean_size": 5.1, "mean_absolute_difference_in_changes_between_members_as_percent_of_their_mean_size": 3.3}, "PBEsol against r²SCAN": {"on_each_member's_sign": {"agree": 3, "disagree": 0}, "on_each_pair's_order": {"agree": 3, "disagree": 0}, "mean_difference": -0.03, "mean_absolute_difference_as_percent_of_the_mean_size": 11.4, "mean_absolute_difference_in_changes_between_members_as_percent_of_their_mean_size": 3.3}}}]}